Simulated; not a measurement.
{"formula": "CrMn2Co", "space_group": "Fm-3m", "property": "Bader charges", "method": {"name": "r²SCAN, with Bader's analysis of the density", "program": "our DFT code", "known_error": "In our tests on over 100 crystals, our DFT code's and VASP's mean charges of an element differed by 0.01 e in the median, and by about 0.3 e at most, in perchlorates, where our DFT code's match a calculation with all the electrons."}, "notes": ["A Bader charge is not an oxidation state: in a salt it's usually smaller, and in an alloy it also counts how the atoms share the space.", "Our own script averages the atoms' charges, and gives any maximum of the density on a bond between two like atoms of a non-metal or metalloid to those atoms.", "Electrons between the atoms, as in an electride, count as an atom's unless the density has a maximum there.", "The remaining notes are on the crystal's structure and ground state.", "r²SCAN puts the magnetic metals Cr, Fe and Co too low in energy beside many of their compounds, so one that has been made can seem unstable, most of all where that element is among its competing phases.", "r²SCAN can give a metal moments that are too large, or that the real one lacks, and can choose the wrong order.", "r²SCAN's large moments on Mn made several metals' volumes over 5% too large in our tests."], "structure": {"cell": {"a": 5.88}, "sites": [["Cr", "4a", 0, 0, 0], ["Mn", "8c", 0.25, 0.25, 0.25], ["Co", "4b", 0.5, 0.5, 0.5]], "relaxed_in": "r²SCAN", "starting_structure": "a calculated one from the Open Quantum Materials Database"}, "values": {"mean_charges_e": {"Cr": 0.25, "Mn": 0.18, "Co": -0.6}, "mean_basin_volumes_Å3": {"Cr": 12.4, "Mn": 12.3, "Co": 13.8}}, "ground_state": {"method": "r²SCAN", "program": "our DFT code", "energy_above_hull_meV_per_atom": 2, "magnetic_order": "ferrimagnetic"}, "run_times": {"this_property": ["Our DFT code, r²SCAN single point with Bader charges (4 atoms, 16×16×16 k-mesh, spin-polarised): 31 s on 4 vCPUs (AMD EPYC)."]}}